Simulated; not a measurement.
{"formula": "NaCeCu2F8", "space_group": "I422", "property": "a calculation that gave no result", "of": {"calculation": "a hybrid functional", "settings": {"hybrid": "HSE06"}}, "method": {"name": "a hybrid functional, for the crystal as relaxed in r²SCAN+U (U = 1 eV on Ce)", "program": "dft"}, "notes": ["The remaining notes are on the crystal's structure and ground state.", "r²SCAN+U can choose the wrong magnetic order, or give one to a crystal that really has none."], "caution": "The crystal's structure or ground state is in some doubt; see the notes after the results.", "structure": {"cell": {"a": 5.465, "c": 10.501}, "sites": [["Na", "2a", 0, 0, 0], ["Ce", "2b", 0, 0, 0.5], ["Cu", "4d", 0, 0.5, 0.25], ["F", "16k", 0.1734, 0.3194, 0.624]], "relaxed_in": "r²SCAN+U (U = 1 eV on Ce)", "starting_structure": "a guess, made by putting other elements into another crystal's structure, and relaxing or resizing it with learned potentials"}, "ground_state": {"method": "r²SCAN+U", "program": "dft", "energy_above_hull_meV_per_atom": 5, "magnetic_order": "antiferromagnetic"}, "notes_on_the_results": {"notes": ["The electrons did not reach self-consistency.", "The remaining notes are on the crystal's structure and ground state.", "An order of the f orbitals shifts atoms by up to 0.02 Å, which is averaged out in the structure that is given.", "The crystal has moments on Cu, which has no U, and in our tests on such compounds so narrow a gap in r²SCAN+U was typically a seventh of HSE06's."]}, "run_times": {"this_calculation": ["HSE06 single point with band energies, with its SCF unconverged, 3 runs (24 atoms, 24 k-points, spin-polarised): from 77 s to 6.7 min (both of those: bands at 7 k-points) on 16 vCPUs, summing to 12 min.", "HSE06 single point with band energies (24 atoms, 24 k-points, bands at 4 k-points, spin-polarised): 50 min on 16 vCPUs (AMD EPYC).", "Together these used 17 vCPU-hours."]}}